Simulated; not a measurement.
{"formula": "C5H6OS", "space_group": "P2_12_12_1", "property": "band gap", "method": {"name": "HSE06, without phonons or spin–orbit coupling, but for the values that name the coupling", "program": "dft", "known_error": "In our tests on crystals of molecules or rare-gas atoms, HSE06's gap was 2 to 4.6 eV narrower than our G₀W₀'s and 3.8 narrower than one measured band gap, though 0.3 above one edge of absorption."}, "notes": ["HSE06's band edges were sought on its k-mesh, at points where the ground state's bands lie at or near their edges, and where its own levels pointed to a narrower gap. So a place that symmetry doesn't fix is usually taken from those bands, and is only rough.", "Coordinates of k are in the reciprocal axes of the conventional cell."], "values": {"band_gap_eV": 4.51, "gap_type": "indirect", "valence_top_at": "Γ", "conduction_bottom_at": "near k = (0.44, 0.23, 0)", "least_direct_gap_eV": 4.56, "least_direct_gap_at": "near k = (0.44, 0, 0)", "band_gap_with_spin_orbit_eV": 4.51}, "structure": {"cell": {"a": 6.542, "b": 6.971, "c": 11.465}, "sites": [["C", "4a", 0.0244, 0.1222, 0.3044], ["C", "4a", 0.0892, 0.0042, 0.393], ["C", "4a", 0.1393, 0.0268, 0.7656], ["C", "4a", 0.1985, 0.5688, 0.9913], ["C", "4a", 0.217, 0.0813, 0.8712], ["H", "4a", -0.0034, 0.0703, 0.7266], ["H", "4a", 0.1138, 0.7058, 0.2021], ["H", "4a", 0.1699, 0.7235, 0.9898], ["H", "4a", 0.1408, 0.1775, 0.9313], ["H", "4a", 0.1941, 0.4653, 0.5615], ["H", "4a", 0.2628, 0.5232, 0.9082], ["O", "4a", 0.0114, 0.4664, 0.0061], ["S", "4a", 0.2004, 0.127, 0.1936]], "relaxed_in": "r²SCAN+rVV10", "starting_structure": "a measured one from the Crystallography Open Database"}, "ground_state": {"method": "r²SCAN+rVV10", "program": "dft", "energy_above_hull_meV_per_atom": 227, "band_gap_eV": 3.67, "magnetic_order": "none"}, "notes_on_the_results": {"notes": ["Spin–orbit coupling doesn't change the gap in r²SCAN on this structure, and so is taken not to change HSE06's."]}, "run_times": {"this_property": ["HSE06 single point with band energies (52 atoms, 12 k-points, bands at 8 k-points): 54 s on 16 vCPUs (Intel Xeon).", "r²SCAN single point (52 atoms, 18 k-points): 36 s on 4 vCPUs (Intel Xeon).", "r²SCAN single point (52 atoms, 72 k-points): 23 s on 16 vCPUs (Intel Xeon).", "r²SCAN single point with band energies, 4 runs (52 atoms, 18 k-points): from 7 s (bands at 20 k-points) to 30 s (bands at 30 k-points) on 16 vCPUs, summing to 71 s.", "r²SCAN+SOC single point with band energies (52 atoms, 18 k-points, with a search for the band edges over many further k-points): 2.5 min on 16 vCPUs (Intel Xeon).", "Together these used 82 vCPU-minutes.", "Of these, the runs added for a study of the band edges with spin–orbit coupling (methods run: r²SCAN, r²SCAN+SOC) used 67 vCPU-minutes.", "A calculation may also rest on runs that weren't added for it."]}}